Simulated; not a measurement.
{"formula": "Zr(PO4)F", "space_group": "C2/c", "property": "point defect", "of": {"defect": "Nb on Zr's site"}, "method": {"name": "HSE06 supercell at one k-point, with the atoms held where r²SCAN left them after a search in PBEsol, and corrected for its size", "program": "VASP 6.6.1, with our DFT code for the band gap and the permittivities, and pydefect 0.10.1 for the correction"}, "notes": ["Charges from +1 to −3 were calculated, in a supercell of 70 atoms whose images lie 10.7 Å apart. There, at one mean-value k-point, away from Γ, VASP relaxed 23 defect structures with PBEsol, and then, with r²SCAN, the best at each charge that the defect held. A relaxation stops, often at its first step in the second functional, once it is predicted to gain under 4 meV more in the first or 8 meV in the second, and that gain is counted. One that runs out of steps may have up to 50 meV left. The size correction (after Kumagai and Oba) uses a static permittivity of 7.9 to 10.6 by axis.", "VASP then ran HSE06 on four of the defect's structures and on the perfect cell, with the atoms held. Those are the states that were stable in r²SCAN or might become so, with any other spin that lay lowest in PBEsol but that neither of the two could hold, and the hybrid hasn't tested any other charge. The valence-band top is the perfect cell's highest level, moved by r²SCAN's step from its k-point to the true top, and the gap of 6.1 eV is HSE06's by our DFT code.", "Where Nb has a partly filled d or f shell, its levels are less sure, since its structures and spins come from semilocal functionals, and a hybrid too can misplace such a shell.", "Each charge's spin was chosen at a k-point that splits degenerate levels, and in PBEsol unless another came close there, so a higher one may be the true one. Only the nearest neighbours are listed, so longer bonds may be left out.", "The remaining notes are on the crystal's structure and ground state.", "The gap in r²SCAN is typically 20 to 30% too narrow, by our tests."], "caution": "Some of these results are doubtful; see the notes after them.", "values": {"host_band_gap_eV": 6.13, "stable_charges": [1, 0, -1], "transition_levels": [{"charges": "+1/0", "above_valence_band_eV": 3.29, "below_conduction_band_eV": 2.84}, {"charges": "0/-1", "above_valence_band_eV": 4.67, "below_conduction_band_eV": 1.47}]}, "structure": {"cell": {"a": 7.717, "b": 7.373, "c": 7.715, "beta": 117.81}, "sites": [["Zr", "4c", 0.25, 0.25, 0], ["P", "4e", 0, 0.1303, 0.25], ["O", "8f", 0.0978, 0.2494, 0.1585], ["O", "8f", 0.1553, 0.0084, 0.408], ["F", "4e", 0, 0.6632, 0.25]], "relaxed_in": "r²SCAN", "starting_structure": "a guess, made by putting other elements into another crystal's structure, and relaxing or resizing it with learned potentials"}, "ground_state": {"method": "r²SCAN", "program": "our DFT code", "energy_above_hull_meV_per_atom": 7, "magnetic_order": "none"}, "notes_on_the_results": {"notes": ["As the Fermi level rises through the gap, the defect's charge goes from +1 to 0, then −1. (+1/0) lies 3.29 eV above the valence-band top and 2.84 eV below the conduction-band bottom. (0/−1) lies 4.67 eV above the valence-band top and 1.47 eV below the conduction-band bottom.", "Counting from the valence-band top, the study from r²SCAN's energies, in the same gap, has (+1/0) at 3.55 eV; (0/−1) at 4.79 eV.", "At a charge of +1, it has 4 O at 1.97 Å and 2 F at 2.02 Å, where Zr had 4 O at 2.05 Å and 2 F at 2.09 Å. At a charge of 0, with one unpaired electron and 90% of the atoms' spin on one Nb, it has 4 O at 2.00 to 2.06 Å and 2 F at 2.10 Å, where Zr had 4 O at 2.05 Å and 2 F at 2.09 Å. At a charge of −1, with two unpaired electrons and 96% of the atoms' spin on one Nb, it has 4 O at 2.11 Å and 2 F at 2.20 Å, where Zr had 4 O at 2.05 Å and 2 F at 2.09 Å.", "HSE06 often makes so wide a gap too narrow, by a few tenths of an eV or, in the widest, by over 2 eV, so levels may lie further from one edge or both than is given, and one just inside the true gap may be missed."], "on_the_method": {"known_error": "Twenty donors' levels were 0.13 eV from measured ones on average, but the eight deeper than 0.1 eV were 0.3 off and the worst 1.2."}}, "run_times": {"this_property": ["Our DFT code, r²SCAN single point (14 atoms, 45 k-points): 8 s on 4 vCPUs (Intel Xeon).", "Our DFT code, HSE06 single point with band energies (14 atoms, 45 k-points, bands at 5 k-points): 53 s on 16 vCPUs (Intel Xeon).", "Our DFT code, r²SCAN single point with band energies (14 atoms, 96 k-points, bands at 4 k-points): 11 s on 4 vCPUs (Intel Xeon).", "Our DFT code, r²SCAN DFPT Γ-point phonons, permittivity and Born charges with their ground state (14 atoms, 45 k-points, further k-points of its own for the field's response): 35 s on 16 vCPUs (Intel Xeon).", "pydefect, finite-size charge corrections, 28 runs: 2 to 3 s each on 4 vCPUs, summing to 67 s.", "Its runs, timed or not, include those on the perfect crystal, and the semilocal search for the defect's structures."]}}